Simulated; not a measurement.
{"formula": "SrPuBr6", "space_group": "R-3", "property": "magnetic ground state among collinear orders", "method": {"name": "r²SCAN+rVV10", "program": "dft", "known_error": "On compounds of Ce, Yb and the actinides in our tests, it told rightly whether a magnet has a net moment or is an antiferromagnet in 29 of 41, and gave moments to 30 of 43 that have no magnetic order."}, "notes": ["The moments are spins alone, and a site's is that within a sphere whose radius is about 0.4 of its atom's shortest bond.", "The values with spin–orbit coupling rest on a further run, with no atom moved and the spins started along c. All the others leave it out. A small change in an actinide's spin doesn't show that the coupling matters little.", "A partly filled 5f shell has several states in r²SCAN, and a calculation can end in one that is up to 0.1 eV per atom above the lowest, with another gap and another ranking of the magnetic orders.", "The moments on plutonium are the spins alone, without the orbital moment, which opposes the spin and is usually as large or larger. The real moments on plutonium, and their order, may be quite different, or they may vanish.", "r²SCAN puts the filled 5f levels of plutonium too high and the empty ones too low, so the real gap may be much wider than r²SCAN's, as it was by 1.5 to 2 eV in our tests of three dioxides."], "caution": "Some of these results are doubtful; see the notes after them.", "values": {"magnetic_order": "ferromagnetic", "kind_of_order_is_decided_in_this_method": false, "net_moment_μB_per_formula_unit": 4.0, "magnetisation_T": 0.17, "site_moments_μB": {"Pu": 4.03, "Br": -0.04}, "with_spin_orbit": {"sizes_of_spin_moments_μB": {"Pu": 3.82}, "net_spin_moment_μB_per_formula_unit": 3.86}, "without_it_on_the_same_k_points": {"sizes_of_spin_moments_μB": {"Pu": 4.03}, "net_spin_moment_μB_per_formula_unit": 4.0}, "list_of_orders": [{"order": "parallel spins", "energy_meV_per_magnetic_atom": 0}, {"order": "spins opposed in 2/3 of the Pu–Pu pairs at 6.95 Å and 1/3 at 7.78 Å", "energy_meV_per_magnetic_atom": 0.5}, {"order": "spins opposed in 2/3 of the Pu–Pu pairs at 6.95 Å and 2/3 at 7.78 Å", "energy_meV_per_magnetic_atom": 0.7}, {"order": "spins opposed in none of the Pu–Pu pairs at 6.95 Å and all at 7.78 Å", "energy_meV_per_magnetic_atom": 0.9}]}, "structure": {"cell": {"a": 6.949, "c": 19.983}, "sites": [["Sr", "3a", 0, 0, 0], ["Pu", "3b", 0, 0, 0.5], ["Br", "18f", -0.0024, 0.3616, 0.0857]], "relaxed_in": "r²SCAN+rVV10", "starting_structure": "a calculated one from the Alexandria database"}, "ground_state": {"method": "r²SCAN+rVV10", "program": "dft", "energy_above_hull_meV_per_atom": 32}, "notes_on_the_results": {"notes": ["By their coarse meshes of k-points, the list's energies can be several meV off.", "The lowest orders that were compared lie within 1 meV per magnetic atom of each other, so in this method the crystal would order only below about 10 K, if at all, unless other pairs of spins couple more strongly.", "The magnetic order is undecided, since the lowest states are too close to rank with confidence. One of them has opposed spins and no net moment, and the values are for another.", "This is the lowest state found from four collinear starts. The list's distances and energies, per Pu, are from rougher runs with fewer k-points, on the structure relaxed from parallel spins. With the full k-points, and relaxed only where that promised a gain, the best other state lies 0.4 meV per Pu higher. The gap depends on the order: in r²SCAN+rVV10 and on the same k-points, another state, with opposed spins and no net moment, has a gap that is 0.09 eV wider. In the rougher runs, an opposed order at +0.9 meV per Pu has a gap in r²SCAN+rVV10 that is 0.20 eV wider than parallel spins'."]}}